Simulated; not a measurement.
{"formula": "RbNa2SbBr6", "space_group": "R3", "property": "refractive index and optical absorption", "method": {"name": "r²SCAN+rVV10 by independent particles, moved to HSE06's gap, without excitons, local fields, phonons or spin–orbit coupling", "program": "dft", "known_error": "In our tests on 54 crystals with direct gaps over 1.2 eV, it missed the refractive index measured below the gap by 3% on average, while Abbe numbers were about a quarter too high, and absorption near the edge was often only half the measured."}, "notes": ["The onsets share the error of HSE06's gap. In our tests on 31 oxides and halides of Zn, Cd, Ga, In, Ge, Sn or Sb, HSE06's gap was nearly always narrower than the measured one, by 0.55 eV on average.", "Coordinates of k are in the reciprocal axes of the conventional cell.", "The remaining notes are on the crystal's structure and ground state.", "The gap of a halide in r²SCAN+rVV10 is typically 25 to 35% too narrow, by our tests.", "With spin–orbit coupling a gap in r²SCAN+rVV10 is usually too narrow, so it needn't be nearer the real one than the gap without."], "caution": "Some of these results are doubtful; see the notes after them.", "structure": {"cell": {"a": 7.512, "c": 20.288}, "sites": [["Rb", "3a", 0, 0, 0], ["Na", "3a", 0, 0, 0.199], ["Na", "3a", 0, 0, 0.7226], ["Sb", "3a", 0, 0, 0.5296], ["Br", "9b", 0.0065, 0.335, 0.1225], ["Br", "9b", 0.0944, 0.7434, 0.283]], "relaxed_in": "r²SCAN+rVV10", "starting_structure": "a calculated one from the Alexandria database"}, "values": {"refractive_index_at_long_wavelengths": 1.94, "electronic_permittivity": 3.78, "refractive_index_at_589_nm": 2.04, "refractive_index_at_589_nm_by_polarisation": {"across c": 2.04, "along c": 2.03}, "birefringence_at_long_wavelengths": 0.005, "birefringence_at_589_nm": 0.01, "abbe_number": 13, "onset_of_direct_absorption_at_1_per_μm_eV": 4.0, "onset_above_band_gap_eV": 0.03, "onset_of_direct_absorption_at_10_per_μm_eV": 4.0, "direct_absorption_at_589_nm_per_μm": 0, "efficiency_of_an_ideal_solar_cell_0.5_μm_thick_by_direct_absorption_percent": 0.0}, "ground_state": {"method": "r²SCAN+rVV10", "program": "dft", "energy_above_hull_meV_per_atom": 45, "magnetic_order": "none"}, "notes_on_the_results": {"notes": ["Every transition is moved up by 0.51 eV, which makes the least direct gap 4.00 eV, as in HSE06. The band gap in HSE06 is 3.97 eV, and without phonons nothing is absorbed between the two.", "The transition across r²SCAN+rVV10's least direct gap, at a point near k = (0.42, −0.26, 0.16), is allowed: its Kane energy 2|p|²/m is 1.49 eV, as a mean over polarisations (2.0 across c and 0.52 along c). Another strong transition lies only 0.15 eV higher, and isn't counted.", "Up to 11 eV, the mean ε₂, smoothed by 0.1 eV, has peaks of 8.2 at 4.2 eV, 7.5 at 5.7 eV, 1.9 at 7.6 eV and 4.0 at 9.6 eV.", "Spin–orbit coupling, which is left out, narrows the least direct gap by 0.35 eV, and may move the onsets by as much."]}, "run_times": {"this_property": ["HSE06 single point with band energies (10 atoms, 16 k-points, bands at 5 k-points): 41 s on 16 vCPUs (Intel Xeon).", "r²SCAN+rVV10 single point with independent-particle optics (10 atoms, 4×4×4 k-mesh, 100 bands, k·p interpolation between the k-points): 69 s on 4 vCPUs (Intel Xeon).", "r²SCAN+rVV10 single point with independent-particle optics (10 atoms, 4×4×4 k-mesh, 1 k-point for the optics, 24 empty bands): 88 s on 4 vCPUs (Intel Xeon).", "Together these used 21 vCPU-minutes."]}}